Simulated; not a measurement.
{"formula": "LaMg2NbN4", "space_group": "Pmn2_1", "property": "point defect", "of": {"defect": "interstitial H"}, "method": {"name": "HSE06 supercell at one k-point, with the atoms held where r²SCAN left them after a search in PBEsol, and corrected for its size", "program": "VASP 6.6.1, with our DFT code for the band gap and the permittivities, and pydefect 0.10.1 for the correction", "known_error": "Hydrogen's levels were 0.09 eV from measured ones on average in eight semiconductors, though in wide gaps it came out deep where a shallow state is also seen."}, "notes": ["Charges from +1 to −1 were calculated, in a supercell of 64 atoms whose images lie 10.9 Å apart. There, at one mean-value k-point, away from Γ, VASP relaxed eleven defect structures with PBEsol, and then, with r²SCAN, the best at each charge that the defect held. A relaxation stops, often at its first step in the second functional, once it is predicted to gain under 4 meV more in the first or 8 meV in the second, and that gain is counted. One that runs out of steps may have up to 50 meV left. The size correction (after Kumagai and Oba) uses a static permittivity of 11.6 to 15.5 by axis.", "Only its likeliest places were calculated, so a lower one may have been missed. Only the nearest neighbours are listed, so longer bonds may be left out.", "The remaining notes are on the crystal's structure and ground state.", "The gap in r²SCAN is typically 20 to 30% too narrow, by our tests."], "caution": "Some of these results are doubtful; see the notes after them.", "structure": {"cell": {"a": 7.4, "b": 5.938, "c": 5.465}, "sites": [["La", "2a", 0, 0.1776, 0], ["Mg", "4b", 0.2493, 0.3316, 0.4846], ["Nb", "2a", 0, 0.8056, 0.4797], ["N", "2a", 0, 0.1352, 0.5322], ["N", "2a", 0, 0.786, 0.1245], ["N", "4b", 0.2162, 0.6608, 0.6055]], "relaxed_in": "r²SCAN", "starting_structure": "a calculated one from the Alexandria database"}, "values": {"host_band_gap_eV": 3.5, "stable_charges": [1, -1], "transition_levels": [{"charges": "+1/-1", "above_valence_band_eV": 2.45, "below_conduction_band_eV": 1.06}]}, "ground_state": {"method": "r²SCAN", "program": "our DFT code", "energy_above_hull_meV_per_atom": 10, "magnetic_order": "none"}, "notes_on_the_results": {"notes": ["VASP then ran HSE06 on four of the defect's structures and on the perfect cell, with the atoms held. Those are the states that were stable in r²SCAN or might become so, and the hybrid hasn't tested any other charge. The valence-band top is the perfect cell's highest level, moved by r²SCAN's step from its k-point to the true top, and the gap of 3.5 eV is HSE06's by our DFT code.", "As the Fermi level rises through the gap, the defect's charge goes from +1 to −1. (+1/−1) lies 2.45 eV above the valence-band top and 1.06 eV below the conduction-band bottom. It takes more than one electron at once (negative U), and there the charge 0 lies 0.62 eV higher.", "Counting from the valence-band top, the study from r²SCAN's energies, in the same gap, has (+1/−1) at 2.39 eV.", "At a charge of +1, it has 1 N at 1.03 Å. At a charge of −1, it has 1 Nb at 2.11 Å, 2 Mg at 2.12 to 2.55 Å, 2 La at 2.30 to 2.71 Å and 3 N at 2.44 to 2.55 Å.", "Much of the conduction-band bottom lies on La, whose 4f levels r²SCAN misplaces, so the defect's levels are less sure than usual.", "HSE06 often makes so wide a gap too narrow, by a few tenths of an eV or, in the widest, by over 2 eV, so levels may lie further from one edge or both than is given, and one just inside the true gap may be missed."]}, "run_times": {"this_property": ["Our DFT code, r²SCAN single point (16 atoms, 36 k-points): 10 s on 4 vCPUs (AMD EPYC).", "Our DFT code, HSE06 single point with band energies (16 atoms, 54 k-points, bands at 2 k-points): 1.7 min on 16 vCPUs (Intel Xeon).", "Our DFT code, r²SCAN single point with band energies (16 atoms, 72 k-points, bands at 4 k-points): 28 s on 4 vCPUs (Intel Xeon).", "Our DFT code, r²SCAN DFPT Γ-point phonons, permittivity and Born charges with their ground state (16 atoms, 36 k-points, further k-points of its own for the field's response): 41 s on 16 vCPUs (Intel Xeon).", "pydefect, finite-size charge corrections, 18 runs: 2 to 4 s each on 4 vCPUs, summing to 49 s.", "Its runs, timed or not, include those on the perfect crystal, and the semilocal search for the defect's structures."]}}